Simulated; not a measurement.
{"formula": "Rh2O3", "space_group": "R-3c", "property": "spin–orbit splittings at the band edges", "method": {"name": "r²SCAN with spin–orbit coupling", "program": "dft", "known_error": "In our tests on 11 semiconductors with no atom heavier than tellurium, r²SCAN's split-off energies were typically 5% under the measured ones (in Carrier and Wei, arXiv:cond-mat/0403409), while its gaps are usually too narrow, and its spin splittings have had only one test against measurement (Sakano et al., arXiv:1205.3005)."}, "notes": ["The bands, and so the gap, were made self-consistent with spin–orbit coupling, with no atom moved.", "The crystal has an inversion, which with time reversal keeps every level twofold, so no band's spins are split.", "Coordinates of k are in the reciprocal axes of the conventional cell.", "The remaining notes are on the crystal's structure and ground state.", "A real form can lie above another if it is made at high pressure or temperature. DFT can also misrank two forms, as r²SCAN puts rutile above anatase, and hcp Co above bcc."], "caution": "The crystal's structure or ground state is in some doubt; see the notes after the results.", "values": {"r²SCAN_gap_without_the_coupling_eV": 0.98, "r²SCAN_gap_with_the_coupling_eV": 0.98, "valence_top_at": "Γ", "conduction_bottom_at": "zone-boundary point k = (0, 0.5, 1)", "valence_spin_splitting_meV": 0, "valence_spin_splitting_coefficient_α_eV_Å": 0, "conduction_spin_splitting_meV": 0, "conduction_spin_splitting_coefficient_α_eV_Å": 0}, "measured": ["Measured: band gap 1.4 eV (I).", "Measured: optical gap 1.22 eV (corundum, 298 K, indirect, reflectance)."], "structure": {"cell": {"a": 5.139, "c": 13.878}, "sites": [["Rh", "12c", 0, 0, 0.151], ["O", "18e", 0.2998, 0, 0.25]], "relaxed_in": "r²SCAN", "starting_structure": "a calculated one from the Materials Project"}, "ground_state": {"method": "r²SCAN", "program": "dft", "energy_above_hull_meV_per_atom": 7, "magnetic_order": "none"}, "notes_on_the_results": {"notes": ["Without the coupling, neither edge is a threefold level that lies clear of the other bands, so no split-off energy is given.", "The remaining notes are on the crystal's structure and ground state.", "The crystal lies 7 meV per atom above another structure of this formula, one from the Materials Project in space group Pbca.", "In our tests on compounds of Rh, Ir, Pd, Pt or Au with oxygen or a halogen, so narrow a gap in r²SCAN was typically 45 to 65% narrower than HSE06's, which may itself be too wide."]}, "run_times": {"this_property": ["r²SCAN+SOC single point with band energies (10 atoms, 162 k-points, with a search for the band edges over many further k-points): 8 s on 16 vCPUs (AMD EPYC)."]}}